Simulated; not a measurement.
{"formula": "Sr4MgRh", "space_group": "C2/c", "property": "relaxed structure and formation energy", "method": {"name": "r²SCAN", "program": "dft", "known_error": "On alloys and other crystals with few anions or none in our tests, it missed measured formation enthalpies by 0.05 eV per atom and volumes by 1.5% on average. Its competing phases and elements may have used any of our builds. Put on one zero, their energies agreed within 0.13 meV per atom in nine of ten, but about one magnetic run in fifty ended in another state."}, "notes": ["A learned potential took the relaxation's first steps, and DFT finished it. No distortion of lower symmetry was looked for, except any that an order of spins or orbitals brings, so the crystal may be unstable against one.", "The hull is built from a list of measured and predicted phases of these elements, in the same method. Most of those were relaxed by a learned potential and then loosely by DFT, which in a few left the potential's cell as it was.", "In our tests the cohesive energies of 22 transition metals missed by 0.4 eV per atom on average, and a compound carries its elements' errors in proportion.", "The states at the Fermi level are averaged over about 0.1 eV.", "A label such as Sr1 counts that element's sites, in the structure's order.", "The formation energy is relative to fcc Sr (ferromagnetic in r²SCAN, unlike the real metal; the moments lower that metal by about 8 meV per Sr atom), hcp Mg and fcc Rh.", "Our list of phases has no other structure of this formula, so none was compared."], "values": {"formation_energy_eV_per_atom": -0.115, "energy_above_hull_meV_per_atom": 82, "cohesive_energy_eV_per_atom": 2.5, "band_gap_eV": 0.0, "states_at_fermi_level_per_eV_per_atom": 0.71, "unenhanced_sommerfeld_coefficient_mJ_per_K2_per_mol_of_atoms": 1.66, "density_g_per_cm3": 3.49, "volume_Å3_per_atom": 37.91, "magnetic_order": "none", "dimensions_of_bonding": 3, "is_polar": false, "nearest_neighbours_Å": {"Sr–Rh": 3.02, "Sr–Mg": 3.62}, "neighbours": {"Sr1": "2 Rh at 3.02 and 3.05 Å (68° apart), 2 Mg at 3.62 and 3.72 Å and 7 Sr at 3.75 to 4.06 Å", "Sr2": "2 Rh at 3.28 and 3.31 Å, 3 Mg (1 at 3.62, 1 at 3.90 and 1 at 4.17 Å) and 7 Sr at 3.75 to 4.14 Å", "Mg": "10 Sr at 3.62 to 4.17 Å", "Rh": "8 Sr at 3.02 to 3.31 Å and 2 Rh at 3.40 Å"}, "lowest_mixture_of_other_formulas": [{"formula": "Sr6Rh", "space_group": "Pnma", "share_of_atoms": 0.681, "formation_energy_eV_per_atom": -0.149, "structure_is_from": "Alexandria"}, {"formula": "SrMg2Rh", "space_group": "Cmcm", "share_of_atoms": 0.278, "formation_energy_eV_per_atom": -0.328, "structure_is_from": "OQMD"}, {"formula": "SrMg2", "space_group": "P6_3/mmc", "share_of_atoms": 0.042, "formation_energy_eV_per_atom": -0.111, "structure_is_from": "the Materials Project"}], "energy_above_that_mixture_meV_per_atom": 82}, "structure": {"cell": {"a": 9.816, "b": 14.405, "c": 6.791, "beta": 108.63}, "sites": [["Sr", "8f", 0.1039, 0.1611, 0.0494], ["Sr", "8f", 0.2219, 0.4213, 0.3754], ["Mg", "4e", 0, 0.6273, 0.25], ["Rh", "4e", 0, 0.0008, 0.25]], "relaxed_in": "r²SCAN", "before_relaxation": {"source": "a calculated one from the Alexandria database", "space_group": "C2/c", "cell": {"a": 9.822, "b": 14.487, "c": 6.794, "beta": 109.25}, "sites": [["Sr", "8f", 0.1048, 0.1629, 0.0516], ["Sr", "8f", 0.2225, 0.4228, 0.3708], ["Mg", "4e", 0, 0.6266, 0.25], ["Rh", "4e", 0, 0.0008, 0.25]]}}, "notes_on_the_results": {"notes": ["No moments survive from a start with parallel spins. The first, coarse run had moments, which died in the relaxation."]}, "run_times": {"relaxation_and_ground_state": ["The learned potential PET-MAD, first guess at the structure, which DFT may not use (12 atoms): 12 s on 4 vCPUs (AMD EPYC).", "r²SCAN single point, 2 runs (12 atoms): 15 s (80 k-points, light settings) and 39 s (24 k-points, spin-polarised) on 4 vCPUs (AMD EPYC).", "r²SCAN single point (12 atoms, 80 k-points, spin-polarised, light settings): 21 s on 16 vCPUs (AMD EPYC).", "r²SCAN relaxation, 3 runs (12 atoms): from 20 s (200 k-points, 3 steps) to 75 s (96 k-points, spin-polarised, 5 steps) on 16 vCPUs (AMD EPYC), summing to 2.7 min.", "r²SCAN single point with band energies (12 atoms, 96 k-points, bands at 159 k-points): 18 s on 16 vCPUs (AMD EPYC).", "Together these used 59 vCPU-minutes."]}}